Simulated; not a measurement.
{"formula": "Rb3Y3PtO8", "space_group": "R-3m", "property": "effective masses", "method": {"name": "r²SCAN without spin–orbit coupling or phonons, as the bare bands' conductivity masses, averaged over each edge's carriers at 300 K", "program": "The DFT code and BoltzTraP2 26.3.1", "known_error": "We have no test on the edges of a gap that may lie between d levels, whose masses depend strongly on the functional."}, "notes": ["A carrier's mass is the harmonic mean over directions.", "The distance to the next band is the least at one k-point, among the states within 0.1 eV of the edge.", "Spin–orbit coupling on its heavy atoms can change the masses markedly.", "Coordinates of k are in the reciprocal axes of the conventional cell.", "The remaining notes are on the crystal's structure and ground state.", "In our tests on compounds of Rh, Ir, Pd, Pt or Au with oxygen or a halogen, the gap in r²SCAN was typically 30 to 50% narrower than HSE06's, which may itself be too wide.", "With spin–orbit coupling a gap in r²SCAN is usually too narrow, so it needn't be nearer the real one than the gap without."], "structure": {"cell": {"a": 6.768, "c": 19.565}, "sites": [["Rb", "9d", 0.5, 0, 0.5], ["Y", "9e", 0.5, 0, 0], ["Pt", "3a", 0, 0, 0], ["O", "6c", 0, 0, 0.2762], ["O", "18h", 0.1539, 0.8461, 0.0551]], "relaxed_in": "r²SCAN", "starting_structure": "a calculated one from the Alexandria database"}, "values": {"electron_mass_mₑ": 1.0, "electron_masses_by_direction_mₑ": {"in the ab plane": 0.82, "along c": 1.8}, "electron_density_of_states_mass_mₑ": 2.1, "effective_density_of_conduction_states_at_300_K_per_cm3": 7.7e+19, "conduction_bottom_at": "zone-boundary point k = (0, 0.5, 1)", "distance_to_the_next_conduction_band_eV": 0.67, "hole_mass_mₑ": 2.5, "hole_masses_by_direction_mₑ": {"in the ab plane": 2.1, "along c": 4.3}, "hole_density_of_states_mass_mₑ": 6.0, "effective_density_of_valence_states_at_300_K_per_cm3": 3.7e+20, "valence_top_at": "zone-boundary point k = (0, 0.5, 1)", "distance_to_the_next_valence_band_eV": 0.02}, "ground_state": {"method": "r²SCAN", "program": "dft", "energy_above_hull_meV_per_atom": 44, "magnetic_order": "none"}, "run_times": {"this_property": ["r²SCAN single point with band energies (15 atoms, 50 k-points, bands at 32 k-points): 10 s on 4 vCPUs (Intel Xeon).", "r²SCAN single point with band energies, 4 runs (15 atoms, 50 k-points): from 15 s (bands at 159 k-points) to 29 s (bands at 320 k-points) on 16 vCPUs (Intel Xeon), summing to 80 s.", "BoltzTraP2, band interpolation and Boltzmann transport (15 atoms, 4 bands, 392 irreducible k-points): 4 s on 4 vCPUs (AMD EPYC).", "Together these used 22 vCPU-minutes."]}}